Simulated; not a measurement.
{"formula": "C3H11MnNO8P2", "space_group": "P-1", "property": "effective masses", "method": {"name": "r²SCAN+U+rVV10 without spin–orbit coupling or phonons, as the bare bands' conductivity masses, averaged over each edge's carriers at 300 K", "program": "The DFT code and BoltzTraP2 26.3.1"}, "notes": ["A carrier's mass is the harmonic mean over directions.", "The distance to the next band is the least at one k-point, among the states within 0.1 eV of the edge.", "The moments are held in their order, which a real crystal may have lost at 300 K. Another order, even of nearly the same energy, can halve or double a heavy mass.", "Values are capped at 50 mₑ. A heavier mass is only rough, and the interpolation's noise can make it far too light.", "These masses can depend strongly on the U, and with the same U two codes differed by a quarter in one of our tests. Real carriers in such a crystal may hop as small polarons, which are left out.", "The remaining notes are on the crystal's structure and ground state.", "In our tests on oxides of divalent Mn or Ni, the gap in r²SCAN with a U was mostly too narrow, by up to 1.8 eV.", "r²SCAN+U+rVV10 can choose the wrong magnetic order, or give one to a crystal that really has none."], "caution": "Some of these results are doubtful; see the notes after them.", "structure": {"cell": {"a": 5.546, "b": 8.867, "c": 9.581, "alpha": 92.91, "beta": 104, "gamma": 98.36}, "sites": [["N", "2i", 0.1817, 0.1978, 0.225], ["H", "2i", 0.0926, 0.9863, 0.8835], ["H", "2i", 0.0933, 0.0778, 0.662], ["H", "2i", 0.1018, 0.2435, 0.3016], ["H", "2i", 0.1982, 0.0318, 0.4191], ["H", "2i", 0.1498, 0.2578, 0.1356], ["H", "2i", 0.2288, 0.7063, 0.0209], ["H", "2i", 0.2238, 0.9904, 0.1309], ["H", "2i", 0.3727, 0.2133, 0.2711], ["H", "2i", 0.387, 0.5876, 0.8992], ["H", "2i", 0.4195, 0.3446, 0.9565], ["H", "2i", 0.4523, 0.0562, 0.6482], ["Mn", "2i", 0.3847, 0.4023, 0.6194], ["C", "2i", 0.0979, 0.9506, 0.3265], ["C", "2i", 0.0956, 0.0307, 0.1886], ["C", "2i", 0.2186, 0.8065, 0.3426], ["P", "2i", 0.0734, 0.6465, 0.2033], ["P", "2i", 0.2247, 0.7475, 0.5261], ["O", "2i", 0.0462, 0.3081, 0.4697], ["O", "2i", 0.069, 0.7161, 0.0539], ["O", "2i", 0.2016, 0.404, 0.7967], ["O", "2i", 0.2479, 0.5299, 0.2265], ["O", "2i", 0.3506, 0.882, 0.6362], ["O", "2i", 0.391, 0.6215, 0.5428], ["O", "2i", 0.4548, 0.6825, 0.9618], ["O", "2i", 0.4765, 0.8313, 0.3314]], "relaxed_in": "r²SCAN+U+rVV10 (U = 1.7 eV on Mn)", "starting_structure": "a measured one from the Crystallography Open Database"}, "values": {"electron_mass_mₑ": 1.0, "electron_masses_by_direction_mₑ": {"at 25° from [1−10]": 0.75, "at 4° from the normal to the ab plane": 0.92, "at 2° from [110]": 1.7}, "electron_density_of_states_mass_mₑ": 1.0, "effective_density_of_conduction_states_at_300_K_per_cm3": 2.7e+19, "distance_to_the_next_conduction_band_of_its_spin_eV": 0.44, "hole_mass_mₑ": "over 50", "hole_masses_by_direction_mₑ": {"along b": 24, "at 2° from the normal to the bc plane": "over 50", "at 4° from c": "over 50"}, "hole_density_of_states_mass_mₑ": 14, "effective_density_of_valence_states_at_300_K_per_cm3": 1.3e+21, "distance_to_the_next_valence_band_of_its_spin_eV": 0.06}, "ground_state": {"method": "r²SCAN+U+rVV10", "program": "dft", "energy_above_hull_meV_per_atom": 112, "magnetic_order": "antiferromagnetic"}, "notes_on_the_results": {"notes": ["Holes: 24.0 mₑ along b, 1500 at 2° from the normal to the bc plane and 4200 at 4° from c, with a harmonic mean of 70. Their density-of-states mass, with all bands and valleys, is 13.9 mₑ. At the edge's own wavevector, the next band of its spin lies 0.12 eV lower. Among the states within 0.1 eV of the edge, that vertical distance falls to about 0.06 eV.", "The magnetic cell is twice as large as the crystal's primitive cell. That folds the bands, so the next band can be the same one, brought from another wavevector."], "on_the_method": {"known_error": "We have no test on magnets or on bands as narrow as its holes', whose masses depend strongly on the functional and the U, and whose real carriers often hop as small polarons."}}, "run_times": {"this_property": ["r²SCAN+U+rVV10 single point with band energies, 7 runs (104 atoms, 54 k-points, spin-polarised): from 1.8 min (bands at 38 k-points) to 6.9 min (bands at 268 k-points) on 16 vCPUs, summing to 33 min.", "BoltzTraP2, band interpolation and Boltzmann transport (104 atoms, 10 bands, 530 irreducible k-points): 4 s on 4 vCPUs (AMD EPYC).", "Together these used 8.8 vCPU-hours."]}}